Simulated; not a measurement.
{"formula": "BaVO2(PO4)", "space_group": "P2_1/c", "property": "phonon spectrum", "method": {"name": "harmonic phonons by finite displacements in r²SCAN", "program": "The DFT code for the forces and phonopy 4.13 for the interpolation, with our own scripts for the force constants and sums", "known_error": "In our tests of r²SCAN on insulators without moments, the highest optical frequency at Γ, without any longitudinal shift, was typically 1.3% from the measured one (91 crystals) and the entropy at 298 K 1.2% (62), with nine in ten within about 6 and 4%, but one soft polar mode was 30% too low."}, "notes": ["The force constants are from frozen waves at 8 distinct wavevectors, on a superlattice that is at least 11 Å across.", "The LO–TO splitting is from Born charges and ε∞ found by perturbation theory with r²SCAN.", "The optical frequencies at Γ are without the shift of the longitudinal modes.", "The sums over the modes are given whether or not the crystal survives to each temperature, and leave out anharmonicity and thermal expansion.", "An instability between the calculated wavevectors could be missed, as could a weak one to a uniform strain.", "The Debye temperature is that of a Debye spectrum with the same mean frequency, and can lie far from the usual one, which rests on the sound waves.", "The dispersion's lines are in the reciprocal axes of the conventional cell, and run from Γ up to the wave that doubles the primitive cell. A point with * is interpolated, which is least sure for the lowest branches, and can make a real mode imaginary. At ζ = 0 the longitudinal modes have their shift for that direction. Only the lowest and the highest modes are listed, and … stands for the rest.", "Wavevectors q are in the reciprocal axes of the conventional cell.", "The remaining notes are on the crystal's structure and ground state.", "In our tests on thirteen oxides of pentavalent V, the gap in r²SCAN was from 13% narrower than the measured one to 30% wider, and more often wider."], "structure": {"cell": {"a": 5.704, "b": 10.027, "c": 8.69, "beta": 91.11}, "sites": [["Ba", "4e", 0.1497, 0.1903, 0.0865], ["V", "4e", 0.3442, 0.5875, 0.0849], ["P", "4e", 0.3474, 0.6163, 0.7201], ["O", "4e", 0.0975, 0.6296, 0.1601], ["O", "4e", 0.1289, 0.5859, 0.6255], ["O", "4e", 0.2845, 0.6689, 0.884], ["O", "4e", 0.311, 0.0675, 0.516], ["O", "4e", 0.4862, 0.0181, 0.2339], ["O", "4e", 0.4936, 0.2238, 0.8515]], "relaxed_in": "r²SCAN", "starting_structure": "a measured one from the Crystallography Open Database"}, "values": {"has_imaginary_modes": false, "highest_frequency_cm-1": 1153, "optical_frequencies_at_gamma_cm-1": [51, 62, 68, 73, 76, 80, 84, 94, 101, 105, 107, 109, 112, 115, 121, 134, 135, 136, 139, 144, 152, 170, 173, 190, 196, 197, 201, 207, 212, 213, 216, 225, 232, 240, 254, 255, 258, 259, 268, 268, 275, 279, 298, 299, 303, 304, 305, 307, 328, 334, 335, 339, 355, 377, 378, 379, 380, 394, 417, 419, 426, 452, 459, 462, 465, 493, 495, 506, 519, 539, 541, 542, 545, 562, 563, 564, 574, 627, 629, 644, 656, 823, 834, 839, 842, 901, 906, 912, 913, 921, 937, 938, 945, 955, 956, 956, 964, 983, 1006, 1033, 1050, 1102, 1103, 1121, 1123], "highest_longitudinal_frequency_at_gamma_cm-1": 1153, "frequencies_at_zone_boundary_cm-1": {"q = (0, 1/2, 0)": [42, 42, 46, 46, 79, 79, 81, 81, 88, 88, 93, 93, 97, 97, 112, 112, 113, 113, 130, 130, 144, 144, 159, 159, 166, 166, 180, 180, 201, 201, 215, 215, 225, 225, 236, 236, 240, 240, 256, 256, 267, 267, 281, 281, 282, 282, 302, 302, 310, 310, 318, 318, 334, 334, 352, 352, 376, 376, 388, 388, 407, 407, 422, 422, 458, 458, 462, 462, 494, 494, 513, 513, 539, 539, 545, 545, 562, 562, 570, 570, 634, 634, 655, 655, 840, 840, 846, 846, 903, 903, 916, 916, 931, 931, 946, 946, 957, 957, 968, 968, 1026, 1026, 1035, 1035, 1107, 1107, 1122, 1122], "q = (1/2, 1/2, 1/2)": [48, 48, 63, 63, 66, 66, 81, 81, 83, 83, 96, 96, 98, 98, 103, 103, 126, 126, 132, 132, 139, 139, 161, 161, 165, 165, 180, 180, 185, 185, 218, 218, 219, 219, 240, 240, 241, 241, 250, 250, 262, 262, 283, 283, 288, 288, 296, 296, 307, 307, 317, 317, 334, 334, 348, 348, 370, 370, 382, 382, 409, 409, 422, 422, 452, 452, 469, 469, 494, 494, 509, 509, 538, 538, 543, 543, 566, 566, 575, 575, 637, 637, 641, 641, 812, 812, 841, 841, 902, 902, 917, 917, 939, 939, 947, 947, 954, 954, 969, 969, 1010, 1010, 1026, 1026, 1108, 1108, 1140, 1140], "q = (1/2, 0, 1/2)": [51, 51, 62, 62, 72, 72, 74, 74, 90, 90, 90, 90, 96, 96, 106, 106, 124, 124, 132, 132, 138, 138, 155, 155, 159, 159, 184, 184, 199, 199, 204, 204, 230, 230, 239, 239, 241, 241, 256, 256, 270, 270, 274, 274, 286, 286, 293, 293, 306, 306, 320, 320, 333, 333, 344, 344, 367, 367, 384, 384, 408, 408, 428, 428, 451, 451, 470, 470, 495, 495, 509, 509, 538, 538, 542, 542, 564, 564, 580, 580, 636, 636, 639, 639, 812, 812, 843, 843, 901, 901, 918, 918, 935, 935, 942, 942, 959, 959, 969, 969, 1003, 1003, 1033, 1033, 1109, 1109, 1139, 1139], "q = (0, 0, 1/2)": [52, 52, 60, 60, 73, 73, 79, 79, 84, 84, 91, 91, 99, 99, 106, 106, 116, 116, 127, 127, 133, 133, 154, 154, 169, 169, 187, 187, 198, 198, 207, 207, 231, 231, 240, 240, 241, 241, 260, 260, 265, 265, 277, 277, 285, 285, 296, 296, 310, 310, 322, 322, 330, 330, 350, 350, 374, 374, 394, 394, 416, 416, 425, 425, 455, 455, 467, 467, 494, 494, 519, 519, 539, 539, 547, 547, 564, 564, 576, 576, 635, 635, 642, 642, 832, 832, 841, 841, 900, 900, 914, 914, 935, 935, 955, 955, 959, 959, 972, 972, 997, 997, 1045, 1045, 1115, 1115, 1127, 1127], "q = (1/2, 0, 0)": [54, 61, 61, 69, 72, 75, 78, 80, 82, 83, 88, 93, 96, 98, 101, 117, 121, 122, 128, 138, 140, 148, 155, 156, 166, 166, 182, 186, 203, 203, 207, 208, 214, 223, 223, 232, 242, 253, 255, 259, 263, 268, 273, 280, 283, 289, 292, 298, 298, 300, 310, 327, 331, 337, 342, 357, 368, 372, 379, 379, 391, 417, 422, 433, 447, 456, 466, 472, 492, 495, 504, 515, 537, 539, 542, 543, 564, 564, 573, 581, 626, 627, 647, 650, 809, 812, 839, 850, 903, 904, 916, 918, 930, 936, 937, 940, 957, 960, 972, 974, 1002, 1003, 1015, 1042, 1104, 1127, 1129, 1143], "q = (1/2, 1/2, 0)": [58, 58, 66, 66, 74, 74, 76, 76, 87, 87, 95, 95, 102, 102, 105, 105, 117, 117, 133, 133, 146, 146, 155, 155, 168, 168, 182, 182, 191, 191, 217, 217, 224, 224, 225, 225, 241, 241, 255, 255, 274, 274, 276, 276, 284, 284, 298, 298, 308, 308, 316, 316, 331, 331, 344, 344, 368, 368, 386, 386, 407, 407, 422, 422, 452, 452, 469, 469, 495, 495, 510, 510, 538, 538, 543, 543, 567, 567, 574, 574, 629, 629, 649, 649, 812, 812, 844, 844, 903, 903, 919, 919, 938, 938, 946, 946, 953, 953, 973, 973, 997, 997, 1028, 1028, 1112, 1112, 1139, 1139], "q = (0, 1/2, 1/2)": [63, 63, 67, 67, 68, 68, 73, 73, 84, 84, 90, 90, 101, 101, 108, 108, 124, 124, 133, 133, 134, 134, 152, 152, 160, 160, 185, 185, 194, 194, 218, 218, 219, 219, 239, 239, 248, 248, 250, 250, 264, 264, 274, 274, 294, 294, 299, 299, 307, 307, 324, 324, 329, 329, 350, 350, 377, 377, 391, 391, 406, 406, 421, 421, 460, 460, 462, 462, 497, 497, 517, 517, 539, 539, 546, 546, 564, 564, 569, 569, 640, 640, 644, 644, 831, 831, 842, 842, 901, 901, 914, 914, 935, 935, 949, 949, 959, 959, 972, 972, 1023, 1023, 1027, 1027, 1115, 1115, 1125, 1125]}, "dispersion_cm-1": {"(ζ, 0, 0)": {"ζ = 0": [0, 0, 0, 51, 62, 68, 74, 76, 80, 84, 94, 101, 105, 109, 109, 112, 121, "…", 1050, 1102, 1121, 1123, 1141], "ζ = 1/4*": [34, 38, 54, 58, 68, 71, 73, 80, 81, 84, 88, 97, 98, 102, 107, "…", 1046, 1103, 1125, 1126, 1142], "ζ = 1/2": [54, 61, 61, 69, 72, 75, 78, 80, 82, 83, 88, 93, 96, 98, 101, "…", 1042, 1104, 1127, 1129, 1143]}, "(0, ζ, 0)": {"ζ = 0": [0, 0, 0, 51, 65, 68, 73, 76, 80, 84, 94, 101, 105, 107, 109, 115, 115, "…", 1050, 1103, 1110, 1121, 1123], "ζ = 1/4*": [21, 26, 47, 55, 60, 70, 78, 80, 80, 84, 93, 97, 102, 110, 110, "…", 1045, 1104, 1109, 1121, 1123], "ζ = 1/2": [42, 42, 46, 46, 79, 79, 81, 81, 88, 88, 93, 93, 97, 97, 112, 112, 113, 113, 130, 130, 144, 144, 159, 159, 166, 166, 180, 180, 201, 201, "…", 968, 968, 1026, 1026, 1035, 1035, 1107, 1107, 1122, 1122]}, "(0, 0, ζ)": {"ζ = 0": [0, 0, 0, 51, 62, 68, 75, 76, 80, 84, 94, 101, 105, 109, 112, 114, 117, "…", 1050, 1102, 1121, 1123, 1128], "ζ = 1/4*": [30, 30, 52, 58, 61, 74, 74, 79, 79, 84, 92, 95, 98, 108, 109, 112, 117, "…", 1047, 1107, 1120, 1125, 1128], "ζ = 1/2": [52, 52, 60, 60, 73, 73, 79, 79, 84, 84, 91, 91, 99, 99, 106, 106, 116, 116, 127, 127, 133, 133, 154, 154, 169, 169, 187, 187, 198, 198, "…", 972, 972, 997, 997, 1045, 1045, 1115, 1115, 1127, 1127]}}, "density_of_states": {"bin_width_cm-1": 100, "percent_of_modes": [12, 15, 17, 12, 9, 9, 4, 0, 4, 12, 3, 4]}, "mean_frequency_cm-1": 443, "mean_frequency_by_element_cm-1": {"Ba": 94, "V": 367, "P": 624, "O": 484}, "debye_temperature_of_the_mean_frequency_K": 850, "widest_gap_cm-1": 153, "branch_groups": [{"branches": 56, "range_cm-1": [0, 357], "kinetic_energy_percent": {"O": 57, "Ba": 21, "V": 14}}, {"branches": 12, "range_cm-1": [366, 473], "kinetic_energy_percent": {"O": 85, "V": 13}}, {"branches": 2, "range_cm-1": [492, 497], "kinetic_energy_percent": {"O": 83, "P": 13}}, {"branches": 2, "range_cm-1": [504, 521], "kinetic_energy_percent": {"O": 78, "V": 13}}, {"branches": 4, "range_cm-1": [537, 549], "kinetic_energy_percent": {"O": 76, "P": 22}}, {"branches": 4, "range_cm-1": [562, 587], "kinetic_energy_percent": {"O": 87, "P": 12}}, {"branches": 4, "range_cm-1": [626, 656], "kinetic_energy_percent": {"O": 73, "P": 23}}, {"branches": 4, "range_cm-1": [809, 857], "kinetic_energy_percent": {"O": 78, "V": 19}}, {"branches": 16, "range_cm-1": [900, 1050], "kinetic_energy_percent": {"O": 73, "P": 20}}, {"branches": 4, "range_cm-1": [1101, 1153], "kinetic_energy_percent": {"O": 59, "P": 40}}], "zero_point_energy_meV_per_atom": 82.4, "vibrational_free_energy_meV_per_atom": {"50 K": 82, "100 K": 80, "200 K": 71, "298 K": 54, "600 K": -28, "1000 K": -191}, "vibrational_entropy_J_per_K_mol_atoms": {"50 K": 1.8, "100 K": 5.5, "200 K": 12.9, "298 K": 19.0, "600 K": 32.9, "1000 K": 44.6}, "isochoric_heat_capacity_J_per_K_mol_atoms": {"50 K": 3.4, "100 K": 7.7, "200 K": 13.6, "298 K": 17.2, "600 K": 22.0, "1000 K": 23.8}, "isochoric_specific_heat_at_298_K_J_per_g_K": 0.49, "mean_on_site_force_constant_N_per_m": {"Ba": 90, "V": 622, "P": 949, "O": 307}, "rms_displacement_along_one_axis_at_298_K_Å": {"Ba": 0.099, "V": 0.08, "P": 0.083, "O": 0.107}, "rms_displacement_along_one_axis_at_0_K_Å": {"Ba": 0.039, "V": 0.039, "P": 0.042, "O": 0.06}, "rms_displacement_by_axis_at_298_K_Å": {"Ba": {"a": 0.108, "b": 0.09, "c": 0.099}, "V": {"a": 0.086, "b": 0.074, "c": 0.08}, "P": {"a": 0.097, "b": 0.075, "c": 0.076}, "O": {"a": 0.116, "b": 0.098, "c": 0.105}}}, "ground_state": {"method": "r²SCAN", "program": "dft", "energy_above_hull_meV_per_atom": 0, "magnetic_order": "none"}, "notes_on_the_results": {"notes": ["The zone's boundary is listed only where a wave doubles the cell. The softest mode there has 55% of its kinetic energy on Ba, 26% on O and 11% on V."]}, "run_times": {"this_property": ["r²SCAN single point, 247 runs: from 13 s (36 atoms, 32 k-points) to 82 s (72 atoms, 16 k-points) on 16 vCPUs, summing to 2.0 h.", "r²SCAN DFPT permittivity and Born charges with their ground state (36 atoms, 36 k-points, further k-points of its own for the field's response): 35 s on 16 vCPUs (AMD EPYC).", "phonopy, phonon spectrum and thermal properties from given force constants (36 atoms): 11 s on 4 vCPUs (AMD EPYC).", "phonopy, phonon density of states from given force constants (36 atoms): 6 s on 4 vCPUs (AMD EPYC).", "phonopy, phonon dispersion from given force constants (36 atoms): 3 s on 4 vCPUs (AMD EPYC).", "Together these used 32 vCPU-hours."]}}